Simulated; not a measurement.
{"formula": "VSn", "space_group": "I4/mmm", "property": "magnetic ground state among collinear orders", "method": {"name": "r²SCAN", "program": "dft", "known_error": "On metals of V to Ni other than oxides and halides in our tests, it told rightly whether a magnet has a net moment or is an antiferromagnet in 82 of 96, made strong magnets' net moments 14% too large on average, and gave moments to 13 of 22 that have no magnetic order. Its competing phases and elements may have used any of our builds. Put on one zero, their energies agreed within 0.13 meV per atom in nine of ten, but about one magnetic run in fifty ended in another state."}, "notes": ["The moments are spins alone, and a site's is that within a sphere whose radius is about 0.4 of its atom's shortest bond.", "The values with spin–orbit coupling rest on a further run, with no atom moved and the spins started along c. All the others leave it out.", "r²SCAN puts grey tin, the reference for Sn, about 0.1 eV per atom too far below white tin, the metal (against the real difference in Mehl et al., arXiv:2010.07168). So a metal's formation energy can be about 0.1 eV too high for each Sn atom, as our fit to measured intermetallics also finds, with a wide scatter. That changes its energy above the hull only where elemental Sn is a competing phase.", "Plain r²SCAN's moments in the antiferromagnetic metals that we tested were about right where the measured ones are large, but 1 to 2 μB too high where those are about 2 μB or less. Plain r²SCAN also gives moments, small or large, to many metals that have no magnetic order."], "caution": "Some of these results are doubtful; see the notes after them.", "structure": {"cell": {"a": 3.255, "c": 14.812}, "sites": [["V", "4e", 0, 0, 0.2079], ["Sn", "4e", 0, 0, 0.4026]], "relaxed_in": "r²SCAN", "starting_structure": "a calculated one from the Alexandria database"}, "values": {"magnetic_order": "antiferromagnetic", "kind_of_order_is_decided_in_this_method": true, "net_moment_μB_per_formula_unit": 0.0, "site_moments_μB": {"V": [1.41, -1.41], "Sn": [0.03, -0.03]}, "with_spin_orbit": {"sizes_of_spin_moments_μB": {"V": 1.4}}, "without_it_on_the_same_k_points": {"sizes_of_spin_moments_μB": {"V": 1.41}}, "list_of_orders": [{"order": "the ground state's order (spins opposed in all of the V–V pairs at 2.62 Å and all at 6.16 Å)", "energy_meV_per_magnetic_atom": -67}, {"order": "spins opposed in all of the V–V pairs at 2.62 Å and none at 6.16 Å", "energy_meV_per_magnetic_atom": -65}, {"order": "parallel spins (0.3 μB on V)", "energy_meV_per_magnetic_atom": 0}, {"order": "spins opposed in none of the V–V pairs at 2.62 Å and all at 6.16 Å (0.3 μB on V)", "energy_meV_per_magnetic_atom": 1.2}]}, "ground_state": {"method": "r²SCAN", "program": "dft", "energy_above_hull_meV_per_atom": 77}, "notes_on_the_results": {"notes": ["By their coarse meshes of k-points, the list's energies can be several meV off.", "Another structure of this formula, one built by analogy with a form of CoSn, in space group P6/mmm, lies 70 meV per atom below the crystal.", "Spins are opposed in all of the V–V pairs at 2.62 Å and in none at 3.26 Å. The spins form alternating (101) layers, 1.3 to 1.9 Å apart.", "This is the lowest state found from 16 collinear starts. The list's distances and energies, per V, are from rougher runs with fewer k-points, on one structure close to the final one. With the two compared states relaxed and with the full k-points, this state lies 46 meV per V below the state without moments."]}}